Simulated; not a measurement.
{"formula": "Ti3SnO7", "space_group": "P2_1/m", "property": "Seebeck coefficient against doping and temperature", "of": {"carriers": "electrons"}, "method": {"name": "Boltzmann equation at a constant relaxation time, on r²SCAN's bands with spin–orbit coupling", "program": "The DFT code and BoltzTraP2 26.3.1", "known_error": "In our only tests with gaps over 1 eV in r²SCAN, on three oxides and TiCoSb, whose gaps reach 2.2 eV, it fell short of all 14 measured coefficients, typically by a third. Our checks add no k-points between the lines that a note describes, so a value can occasionally be off by several times what they show, above all where many bands cross near an edge, as in a supercell."}, "notes": ["Each mass is that of one parabolic band with as many electrons and the same conductivity or Seebeck coefficient.", "While one sign of carrier conducts, the coefficient depends on how the relaxation time changes with energy, and not on its length. The second set of values has scattering in proportion to the density of states, which in doped crystals missed measurements by more, nearly always falling short, and sometimes had the wrong sign.", "Doping only moves the Fermi level in the static crystal's bands, which is crude at 10²¹ per cm³. Phonon drag and polarons are left out, and whether the crystal can be so doped or so heated isn't calculated.", "The remaining notes are on the crystal's structure and ground state.", "The gap in r²SCAN is typically 20 to 30% too narrow, by our tests."], "caution": "Some of these results are doubtful; see the notes after them.", "structure": {"cell": {"a": 6.561, "b": 3.779, "c": 10.748, "beta": 97.94}, "sites": [["Ti", "2e", 0.0485, 0.25, 0.3951], ["Ti", "2e", 0.1942, 0.25, 0.0649], ["Ti", "2e", 0.7497, 0.25, 0.156], ["Sn", "2e", 0.5007, 0.25, 0.6385], ["O", "2e", 0.0688, 0.25, 0.2169], ["O", "2e", 0.2397, 0.25, 0.8818], ["O", "2e", 0.3422, 0.25, 0.4505], ["O", "2e", 0.458, 0.25, 0.1235], ["O", "2e", 0.7484, 0.25, 0.3271], ["O", "2e", 0.8567, 0.25, 0.9806], ["O", "2e", 0.9684, 0.25, 0.5727]], "relaxed_in": "r²SCAN", "starting_structure": "a guess, made by putting other elements into another crystal's structure, and relaxing or resizing it with learned potentials"}, "values": {"net_doping_per_cm3": [1e+18, 1e+19, 1e+20, 1e+21], "seebeck_coefficient_microvolt_per_K": {"300 K": [-689, -491, -294, -117], "600 K": [-768, -569, -372, -180], "900 K": [-806, -611, -413, -218]}, "seebeck_coefficient_with_scattering_by_density_of_states_microvolt_per_K": {"300 K": [-665, -466, -269, -79], "600 K": [-725, -526, -328, -132], "900 K": [-760, -566, -368, -171]}, "seebeck_coefficient_by_axis_microvolt_per_K": {"best conducting": {"300 K": [-688, -490, -292, -110], "600 K": [-756, -558, -360, -166], "900 K": [-791, -597, -398, -202]}, "second": {"300 K": [-688, -490, -295, -154], "600 K": [-828, -630, -433, -249], "900 K": [-866, -670, -472, -275]}, "third": {"300 K": [-790, -593, -401, -245], "600 K": [-876, -678, -478, -270], "900 K": [-882, -685, -486, -281]}}, "conductivity_over_relaxation_time_1e18_per_ohm_m_s": {"300 K": [0.008, 0.08, 0.79, 7.3], "600 K": [0.0067, 0.067, 0.66, 6.2], "900 K": [0.0053, 0.053, 0.53, 4.9]}, "conductivity_over_relaxation_time_by_axis_1e18_per_ohm_m_s": {"best conducting": {"300 K": [0.022, 0.22, 2.2, 20], "600 K": [0.017, 0.17, 1.7, 15], "900 K": [0.013, 0.13, 1.3, 12]}, "second": {"300 K": [0.0019, 0.019, 0.18, 1.6], "600 K": [0.002, 0.02, 0.2, 2.1], "900 K": [0.0021, 0.021, 0.21, 2.2]}, "third": {"300 K": [0.00032, 0.0032, 0.033, 0.5], "600 K": [0.0007, 0.007, 0.072, 0.86], "900 K": [0.00085, 0.0085, 0.086, 0.9]}}, "undoped_seebeck_coefficient_microvolt_per_K": {"900 K": 80}, "undoped_seebeck_coefficient_with_scattering_by_density_of_states_microvolt_per_K": {"900 K": 209}, "undoped_seebeck_coefficient_by_axis_microvolt_per_K": {"best conducting": {"900 K": 126}, "second": {"900 K": null}, "third": {"900 K": -450}}, "undoped_conductivity_over_relaxation_time_1e18_per_ohm_m_s": {"900 K": 0.00042}, "undoped_conductivity_over_relaxation_time_by_axis_1e18_per_ohm_m_s": {"best conducting": {"900 K": 0.0011}, "second": {"900 K": 0.00015}, "third": {"900 K": 4.5e-05}}, "undoped_carriers_of_each_sign_per_cm3": {"900 K": 3.6e+16}, "fermi_level_above_the_conduction_band_bottom_eV": {"300 K": [-0.15, -0.09, -0.03, 0.06], "600 K": [-0.35, -0.23, -0.11, 0.02], "900 K": [-0.58, -0.4, -0.22, -0.03]}, "conductivity_mass_in_electron_masses": {"300 K": [3.5, 3.5, 3.5, 3.9], "600 K": [4.2, 4.2, 4.2, 4.6], "900 K": [5.3, 5.3, 5.4, 5.8]}, "seebeck_mass_in_electron_masses": {"300 K": [4.6, 4.6, 4.5, 4.3], "600 K": [4.2, 4.2, 4.2, 4.0], "900 K": [3.9, 3.9, 3.8, 3.7]}, "highest_power_factor_over_relaxation_time_1e10_W_per_m_K2_s": {"300 K": 10, "600 K": 20, "900 K": 23}, "doping_at_that_power_factor_per_cm3": {"300 K": 6e+20, "600 K": 1e+21, "900 K": 1e+21}, "seebeck_coefficient_at_that_power_factor_microvolt_per_K": {"300 K": -150, "600 K": -180, "900 K": -218}, "gap_of_these_bands_eV": 1.67}, "ground_state": {"method": "r²SCAN", "program": "dft", "energy_above_hull_meV_per_atom": 36, "magnetic_order": "none"}, "notes_on_the_results": {"notes": ["The bands have a gap of 1.67 eV, against a gap of 1.67 eV without spin–orbit coupling.", "Within 0.3 eV of their bottom, the conduction bands have minima at Γ (one valley), at the zone-boundary point k = (0.5, 0, 0) (one valley, 0.08 eV higher), at the zone-boundary point k = (0, 0, 0.5) (one valley, 0.09 eV higher), at a point near k = (0, 0.41, 0.5) (2 valleys, 0.12 eV higher) and further off at other points. Here k is in the reciprocal axes of the conventional cell. Valleys with a barrier of under 15 meV between them count as one. Where two bands cross, the interpolation can make the crossing look like a valley.", "The sums count the calculated bands' states within 1.2 eV of the band edges, with BoltzTraP2's limit on the Fermi function's argument (fd._FD_XMAX) set to 60. For the second set, our script finds the mean squared velocity at each energy in bins of 0.005 meV, on up to eight randomly shifted k-meshes.", "BoltzTraP2 interpolated the bands from 543 k-points that symmetry leaves distinct, and misses further points near the edges by about 2 meV. The crystal's lattice planes lie up to 10.6 Å apart, so each k-point near a band edge was put on a line of 12 across the zone, at right angles to those planes. As a check, the sums were repeated with lines of half as many, and with a Fourier series that is smoother from one line to the next, each time with other random shifts. That changes the given tables of Seebeck coefficients and conductivities by 3% or less, with a coefficient's size taken as at least 86 μV/K and at most 500. Any that it changes by over 5%, or doesn't give, is null, as is an axis's coefficient wherever its conductivity is. So is any mass or power factor that rests on one, or itself changes by over 10%, or whose best doping isn't settled.", "The undoped values hang on the gap, and the coefficient above all on the assumption that electrons and holes have the same relaxation time. At 900 K they hold only for a perfect crystal, since a real one's defects can outnumber so few carriers. At 300 and 600 K so few carriers cross the gap that they aren't given.", "The values without an axis are for grains of all orientations side by side. In so low a symmetry the axes are the conductivity's principal ones, which are found anew at each doping and temperature. It can conduct under 5% as well along the third as it does at best, so the coefficient there is of little use.", "The highest power factor is sought among the dopings of 10¹⁷ to 10²¹ per cm³ that give the coefficient the carriers' own sign, and leave the Fermi level within 0.5 eV of the gap. At 600 and 900 K it is still rising at one of those limits."]}, "run_times": {"this_property": ["r²SCAN+SOC single point with band energies, 5 runs (22 atoms, 36 k-points): from 31 s (bands at 48 k-points) to 2.9 min (bands at 124 k-points) on 16 vCPUs, summing to 7.3 min.", "BoltzTraP2, band interpolation and Boltzmann transport, 3 runs (22 atoms, 15 bands): from 34 s (339 irreducible k-points) to 38 s (543 irreducible k-points) on 4 vCPUs (Intel Xeon), summing to 1.8 min.", "BoltzTraP2, band interpolation and search for valleys (22 atoms, 15 bands, 302 irreducible k-points): 3 s on 4 vCPUs (AMD EPYC).", "Together these used 2.1 vCPU-hours."]}}